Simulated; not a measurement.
{"formula": "Sr3Au4In7", "space_group": "C2/m", "property": "electric field gradients and quadrupole couplings", "method": {"name": "r²SCAN", "program": "dft", "known_error": "These runs use's own PAW data, which differ from the ground state's."}, "notes": ["The gradients are for atoms at rest. Vzz is the tensor's principal value of largest size. A coupling is the size of eQVzz/h, for the isotope's tabulated quadrupole moment Q (Stone, IAEA, INDC(NDS)-0833, 2021). A site's number counts its element's sites in the structure's order.", "Spin–orbit coupling is left out, which can move the gradients at and beside Au and In. In our tests it moved some heavy elements' by next to nothing, and Bi's in Bi₂Se₃ by over half."], "caution": "Some of these results are doubtful; see the notes after them.", "values": {"sites": {"Sr1": {"Vzz_1e21_V_per_m2": 2.45, "asymmetry": 0.11, "isotope": "87Sr", "quadrupole_coupling_size_MHz": 18.1, "highest_NQR_line_MHz": 3.01}, "Sr2": {"Vzz_1e21_V_per_m2": 4.28, "asymmetry": 0.47, "isotope": "87Sr", "quadrupole_coupling_size_MHz": 31.6, "highest_NQR_line_MHz": 5.16}, "Au1": {"Vzz_1e21_V_per_m2": -8.76, "asymmetry": 0.77, "Vzz_axis": "along b", "isotope": "197Au", "quadrupole_coupling_size_MHz": 116, "highest_NQR_line_MHz": 63.4}, "Au2": {"Vzz_1e21_V_per_m2": -6.13, "asymmetry": 0.95, "Vzz_axis": "at 18° to its shortest bond (to In)", "isotope": "197Au", "quadrupole_coupling_size_MHz": 81.1, "highest_NQR_line_MHz": 46.2}, "In1": {"Vzz_1e21_V_per_m2": -7.65, "asymmetry": 0.01, "isotope": "115In", "quadrupole_coupling_size_MHz": 143, "highest_NQR_line_MHz": 23.8}, "In2": {"Vzz_1e21_V_per_m2": 10.5, "asymmetry": 0.77, "isotope": "115In", "quadrupole_coupling_size_MHz": 196, "highest_NQR_line_MHz": 31.0}, "In3": {"Vzz_1e21_V_per_m2": 4.68, "asymmetry": 0.94, "isotope": "115In", "quadrupole_coupling_size_MHz": 87.4, "highest_NQR_line_MHz": 13.5}, "In4": {"Vzz_1e21_V_per_m2": -5.04, "asymmetry": 0.48, "isotope": "115In", "quadrupole_coupling_size_MHz": 94.1, "highest_NQR_line_MHz": 15.4}}}, "structure": {"cell": {"a": 17.37, "b": 4.653, "c": 10.581, "beta": 125.13}, "sites": [["Sr", "2a", 0, 0, 0], ["Sr", "4i", 0.307, 0, 0.3019], ["Au", "4i", 0.1238, 0, 0.8443], ["Au", "4i", 0.3396, 0, 0.7251], ["In", "2c", 0, 0, 0.5], ["In", "4i", 0.1575, 0, 0.4253], ["In", "4i", 0.3222, 0, 0.9722], ["In", "4i", 0.4962, 0, 0.7087]], "relaxed_in": "r²SCAN", "starting_structure": "a calculated one from the Alexandria database"}, "ground_state": {"method": "r²SCAN", "program": "dft", "energy_above_hull_meV_per_atom": 12, "magnetic_order": "none"}, "notes_on_the_results": {"notes": ["At Au2, a coarser mesh of k-points changes the gradient by 7%.", "By Löwdin's projections in the DFT code, Au1's d orbitals hold 9.63 electrons, and dxy + dx²−y² − (dxz + dyz)/2 − dz² is +0.02, with z along the axis of Vzz; Au2's d orbitals hold 9.63 electrons, and dxy + dx²−y² − (dxz + dyz)/2 − dz² is +0.01, with z along the axis of Vzz. These counts move charge from anions to cations, so they compare only between sites with like neighbours, and to about 0.03 electron. A positive imbalance makes Vzz more positive, but uneven p orbitals, which aren't counted, often outweigh it.", "The gradient at Au1 and Au2 is less sure than the known error says. Those of linear gold(I) were 11 to 38% too small, and those of square-planar gold(III) up to 1.9 mm/s off, most of all where the measured one is near zero.", "At Sr1, Sr2, In1, In2, In3 and In4, a coarser mesh of k-points may change the gradient by up to a quarter, or by 0.04 × 10²¹ V/m² where it is small.", "Where the asymmetry is near 1, Vzz's sign and axis say little."]}, "run_times": {"this_property": ["r²SCAN single point with electric field gradients (14 atoms, 576 k-points): 27 s on 16 vCPUs (Intel Xeon).", "r²SCAN single point with electric field gradients on a coarser k-mesh as a check (14 atoms, 288 k-points): 77 s on 4 vCPUs (Intel Xeon).", "r²SCAN single point (14 atoms, 288 k-points): 26 s on 16 vCPUs (AMD EPYC).", "Together these used 19 vCPU-minutes."]}}